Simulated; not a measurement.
{"step": "CoH* → Co* + H*", "face": "CoSi(100)", "about": "Part of a network of reactions for the thermal atomic layer deposition of CoSi on itself. The slab was cut from the crystal at rev-vdW-DF2's lattice (a = 4.419 Å), and is 7.5 Å thick, with its lowest 50% of atoms held and Co and Si outermost. In rev-vdW-DF2 it had the lowest surface energy, by only 1 to 3%, of 29 endings of 6 low-index faces that aren't polar, each in its smallest cell, at chemical potentials midway between those of the film's equilibria with its two neighbouring solids. In rev-vdW-DF2's tests of this slab with Cl, CO and an adatom, a finer k-mesh than the energies' moved an energy of adsorption by up to 0.008 eV (0.5%), a wider cell (where the site was the same) by 0.005 eV (0.3%), and more held layers by 0.01 eV (0.7%), where the percentages are of those energies' mean size. The clean slab has no moment in rev-vdW-DF2, but r²SCAN+rVV10 has a magnetic state that is 20 meV an atom lower, which isn't used.", "method": "Plane-wave PAW DFT in our DFT code. rev-vdW-DF2 made the structures and vibrations, from starts that learned potentials proposed, and r²SCAN+rVV10, optB88-vdW and RPBE are single points on those structures. optB88-vdW is close kin to rev-vdW-DF2, so their agreement shows little, and RPBE has no dispersion, so it binds large fragments too weakly. A star marks what is adsorbed. Each fragment is alone in its cell on a clean face, where a film that grows is crowded and rough. Energies are electronic, with no zero-point energy unless they say so. The slab is Co48Si48, with its lowest 48 atoms held, in a cell of 1.17 nm² by 22.5 Å, with a dipole correction. Its k-mesh is 2×2 shifted for structures and 3×3 for energies, which are extrapolated from a Gaussian smearing of 0.2 eV. Each energy had a search for lower electronic states. rev-vdW-DF2's also tested for a magnet, and the other methods have spin only where it found one. Wavenumbers are with the slab held still, so by the reduced mass the stretch of a bond to one of its atoms is too low, by up to about half where that atom is much the lighter. Reactants and products are each at their lowest found, and apart, from runs that aren't among those timed here. Atoms count as bonded within 1.22 times the sum of their covalent radii plus 0.1 Å, and hollows of different stacking aren't told apart.", "search": "The learned potential PET-MAD began 18 scans and 40 guesses with the bonds half made, and refined the lowest, which it also tried at 24 other places. Another learned potential climbed from 32 copies of the lowest tops. DFT tried 2 of the lowest paths, and a lower one may exist. Moves between sites and conformers are taken to be faster than the step. One calculator jumped between all these structures, which is the likely cause of any warning on its trajectory's energy.", "known_errors": ["Against 15 barriers of small molecules on Ru, Rh, Ir and NiAl, derived from measurements (three are those of functionals that match molecular beams, one of them RPBE), the mean absolute error was 0.41 eV (46% of the mean size) in rev-vdW-DF2, 0.50 (55%) in r²SCAN+rVV10, 0.35 (39%) in optB88-vdW and 0.16 (18%) in RPBE. On average rev-vdW-DF2 put the 7 from the gas 0.56 eV (77%) too low, the 5 splittings on the surface 0.29 eV (31%) too low and the 3 recombinations 0.28 eV (22%) too high. In rev-vdW-DF2, 29 differences between them of over 0.2 eV (0.87 on average) were 58% off, and 86% had the right sign. So rev-vdW-DF2 missed our pass mark (0.2 eV and 25%, with differences under 50% off and 85% right in sign). RPBE met it. Trends between faces are barely tested. No measured case had a halogen, a precursor or a large ligand, or was on Mo or a silicide.", "In all 26 whole reactions that were checked against tabulated enthalpies (of metal halides, carbonyls and RuO₄), all four methods put the way from the gaseous precursor to the film too far uphill, by a mean 1.6 to 1.9 eV a molecule (47% to 57% of the mean size). Their spread doesn't show this error, and how it's shared among the steps is unknown.", "A random 162 steps were searched again on PET-MAD alone, about three times as hard and from another seed. In rev-vdW-DF2 its top was over 0.1 eV lower (about 14% of a typical barrier) in 24, and that much higher in 11. Only 10 of the lower ones were converged saddles that lead to the products, and those were at most 0.5 eV lower.", "As a test of the program alone, VASP made r²SCAN+rVV10 single points on the same structures for 1099 steps of smaller fragments without spin. Its barriers differed from our DFT code's by a mean 0.004 eV (0.6% of their mean size), and by at most 0.03."], "outcome": "The top is a saddle that was converged on DFT's forces, with a negative curvature along its mode. DFT relaxations from its two sides gave the structures before and after it. Those could stop at 0.05 eV/Å, so either may be a shelf and no true minimum.", "top_above_the_reactants_eV": {"rev-vdW-DF2": 0.36, "r²SCAN+rVV10": 0.42, "optB88-vdW": 0.37, "RPBE": 0.35, "range": "0.07 eV, 19% of their mean size (0.06 eV without RPBE)"}, "reaction_energy_eV": {"rev-vdW-DF2": 0.42, "r²SCAN+rVV10": 0.51, "optB88-vdW": 0.42, "RPBE": 0.42, "range": "0.09 eV, 20% of their mean size (0.09 eV without RPBE)", "signs": "agree"}, "rates": {"about": "By transition-state theory, at kT/h over the highest in free energy of the top and the two sides, with no tunnelling, diffusion or count of equivalent paths. Where two fragments meet, a constant is per site, and is to be multiplied by both coverages. The adsorbate's atoms vibrate harmonically on a rigid slab, with imaginary modes and those under 50 cm⁻¹ raised to that, which understates the entropy of what is loosely bound.", "°C": [200, 300, 400], "forward": {"rev-vdW-DF2_zero_point_change_to_the_top_eV": -0.05, "rev-vdW-DF2_prefactor_over_the_top_at_300_°C_per_s": "1.4e+13", "log10_rate_constant_per_s": {"rev-vdW-DF2": [8.7, 9.5, 10.2], "r²SCAN+rVV10": [7.8, 8.8, 9.5], "optB88-vdW": [8.7, 9.5, 10.1], "RPBE": [8.6, 9.5, 10.1], "range": [0.9, 0.7, 0.7], "range_without_RPBE": [0.9, 0.7, 0.7]}}, "backward": "In every method its free energy only falls, so it's at the theory's ceiling of kT/h, about 1e13 per s."}, "in_rev-vdW-DF2": {"apart": {"CoH*": "Co to 3 Co and 2 Si; H to 1 Co", "Co*": "Co to 3 Co and 2 Si", "H*": "H to 1 Co and 1 Si"}, "along_the_path": {"before": {"eV_against_the_top_on_the_structures_mesh": -0.37, "parting_Co1–H2_Å": 1.72, "bonded": "Co to 3 Co and 2 Si; H to 1 Co"}, "top": {"eV_against_the_top_on_the_structures_mesh": 0.0, "parting_Co1–H2_Å": 2.94, "bonded": "Co to 3 Co and 2 Si; H to 1 Co"}, "after": {"eV_against_the_top_on_the_structures_mesh": -0.04, "parting_Co1–H2_Å": 3.33, "bonded": "Co to 3 Co and 2 Si; H to 1 Co and 1 Si"}}, "at_the_top": {"bonds_to_the_slab_Å": {"Co1–Si(s)": [2.17, 2.21], "Co1–Co(s)": [2.49, 2.58, 2.63], "H2–Co(s)": [1.54]}, "bader_charge_e": -0.43, "bader_charges_e": {"Co1": -0.2, "H2": -0.23}, "work_function_eV": {"clean": 4.79, "with_it": 4.69}, "d_band_centre_of_the_bonded_atoms_when_clean_eV": -1.15, "moment_of_the_cell_μB": 1.86, "largest_move_of_a_slab_atom_Å": 0.23, "wavenumbers_cm-1": "407i 96 184 231 373 1727", "structure_Å": "Co1 0.00 0.00 1.07; H2 -0.63 -2.85 1.42; Co(s) -1.51 0.22 -0.89; Si(s) 0.68 -0.76 -0.84; Si(s) 0.09 1.99 0.12; Co(s) -0.86 -2.25 0.02; Co(s) 2.21 0.81 0.01"}}, "notes": ["In rev-vdW-DF2, r²SCAN+rVV10, optB88-vdW, RPBE the top lies below the reactants or the products, so the barrier is only the rise to the higher of those."], "doubts": ["Some of these results are doubtful; see the notes after them."], "notes_on_the_results": {"doubts": ["CoH* has a moment, but r²SCAN+rVV10 would make the whole slab a magnet. So that method ran without spin, and its energy includes rev-vdW-DF2's change with spin, of -0.10 eV.", "Co* has a moment, but r²SCAN+rVV10 would make the whole slab a magnet. So that method ran without spin, and its energy includes rev-vdW-DF2's change with spin, of -0.08 eV.", "The top has a moment, but r²SCAN+rVV10 would make the whole slab a magnet. So that method ran without spin, and its energy includes rev-vdW-DF2's change with spin, of -0.11 eV."]}, "run_times": ["a search for a fragment's poses with the learned potential PET-MAD (98 atoms): 187 s on 16 vCPUs (Intel Xeon).", "a search for a step's saddles with the learned potential PET-MAD (98 atoms): 1,331 s on 16 vCPUs (AMD EPYC).", "rev-vdW-DF2 search for a saddle and its ends in our DFT code, with the learned potential PET-MAD choosing the steps (98 atoms): 1,221 s on 16 vCPUs (Intel Xeon).", "rev-vdW-DF2 relaxation of a slab in our DFT code (96 atoms): 26 s on 16 vCPUs (AMD EPYC).", "rev-vdW-DF2 single point on a slab in our DFT code, with a search for lower electronic states, 4 runs (96 to 98 atoms): 20 to 662 s each on 16 vCPUs (AMD EPYC, Intel Xeon).", "r²SCAN+rVV10 single point on a slab in our DFT code, with a search for lower electronic states, 2 runs (96 to 98 atoms): 140 to 152 s each on 16 vCPUs (AMD EPYC).", "optB88-vdW single point on a slab in our DFT code, with a search for lower electronic states, 2 runs (96 to 98 atoms): 38 to 1,259 s each on 16 vCPUs (AMD EPYC).", "RPBE single point on a slab in our DFT code, with a search for lower electronic states, 2 runs (96 to 98 atoms): 33 to 2,647 s each on 16 vCPUs (AMD EPYC, Intel Xeon).", "searches for saddles and their ends with a learned potential, and not DFT (98 atoms): 20 s on one shared H100.", "rev-vdW-DF2 force constants of an adsorbate by finite differences in our DFT code (98 atoms): 454 s on 16 vCPUs (Intel Xeon)."]}